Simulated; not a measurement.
{"formula": "K3BS3O12", "space_group": "Ibca", "property": "effective masses", "method": {"name": "r²SCAN without spin–orbit coupling or phonons, as the bare bands' conductivity masses, averaged over each edge's carriers at 300 K", "program": "The DFT code and BoltzTraP2 26.3.1", "known_error": "We have no test on bands as narrow as its holes', whose masses depend strongly on the functional, and whose real carriers often hop as small polarons, while in our tests the electrons' masses of 12 semiconductors were 8% off HSE06's."}, "notes": ["A carrier's mass is the harmonic mean over directions.", "The distance to the next band is the least at one k-point, among the states within 0.1 eV of the edge.", "A density-of-states mass gives the effective density of states at 300 K, and can lie under the conductivity mass where a band isn't parabolic.", "Values are capped at 50 mₑ. A heavier mass is only rough, and the interpolation's noise can make it far too light.", "The remaining notes are on the crystal's structure and ground state.", "The gap in r²SCAN is typically 20 to 30% too narrow, by our tests."], "values": {"electron_mass_mₑ": 0.62, "electron_masses_by_direction_mₑ": {"along a": 0.59, "along b": 0.62, "along c": 0.65}, "electron_density_of_states_mass_mₑ": 0.61, "effective_density_of_conduction_states_at_300_K_per_cm3": 1.2e+19, "conduction_bottom_at": "Γ", "distance_to_the_next_conduction_band_eV": 0.7, "hole_mass_mₑ": "over 50", "hole_masses_by_direction_mₑ": {"along b": "over 50", "along a": "over 50", "along c": "over 50"}, "hole_density_of_states_mass_mₑ": 26, "effective_density_of_valence_states_at_300_K_per_cm3": 3.3e+21, "valence_top_at": "Γ", "distance_to_the_next_valence_band_eV": 0.0}, "structure": {"cell": {"a": 7.039, "b": 14.301, "c": 22.535}, "sites": [["K", "8d", 0.25, 0.0576, 0], ["K", "16f", 0.1411, 0.115, 0.3208], ["B", "8e", 0, 0.25, 0.0831], ["S", "8d", 0.25, 0.3139, 0], ["S", "16f", 0.1485, 0.1212, 0.1573], ["O", "16f", 0.0144, 0.1642, 0.6159], ["O", "16f", 0.0405, 0.0773, 0.2047], ["O", "16f", 0.0982, 0.1319, 0.4744], ["O", "16f", 0.1744, 0.2431, 0.0453], ["O", "16f", 0.2304, 0.1975, 0.8233], ["O", "16f", 0.2483, 0.0534, 0.1202]], "relaxed_in": "r²SCAN", "starting_structure": "a calculated one from the Materials Project"}, "ground_state": {"method": "r²SCAN", "program": "dft", "energy_above_hull_meV_per_atom": 0, "magnetic_order": "none"}, "notes_on_the_results": {"notes": ["Holes, whose edge lies at Γ: 89 mₑ along b, 120 along a and 690 along c, with a harmonic mean of 140. Their density-of-states mass, with all bands and valleys, is 25.7 mₑ. At the edge's own wavevector, the next band lies 0.03 eV lower. Among the states within 0.1 eV of the edge, that vertical distance falls to zero."]}, "run_times": {"this_property": ["r²SCAN single point with band energies, 6 runs (76 atoms, 12 k-points): from 15 s (bands at 5 k-points) to 5.5 min (bands at 320 k-points) on 16 vCPUs, summing to 15 min.", "BoltzTraP2, band interpolation and Boltzmann transport (76 atoms, 11 bands, 177 irreducible k-points): 5 s on 4 vCPUs (AMD EPYC).", "Together these used 4.1 vCPU-hours."]}}